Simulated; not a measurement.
{"formula": "LaTh2PuS4", "space_group": "P2/m", "property": "band gap", "method": {"name": "HSE06, without phonons or spin–orbit coupling", "program": "dft", "known_error": "In our tests HSE06 left no gap in two magnets that are measured to have one of about 1 eV or more."}, "notes": ["The calculation keeps the crystal's symmetry, so it could miss a gap that needs orbitals or charges to order, or atoms to pair.", "The remaining notes are on the crystal's structure and ground state.", "A partly filled 5f shell has several states in r²SCAN, and a calculation can end in one that is up to 0.1 eV per atom above the lowest, with another gap and another ranking of the magnetic orders. In our tests, r²SCAN's volumes for metals with moments on plutonium ran from 6% too small to 10% too large.", "The ground state's moments on plutonium are the spins alone, without the orbital moments that spin–orbit coupling brings. The real moments on plutonium, and their order, may be quite different, and in many such metals they vanish.", "DFT can miss strong correlation in the 5f bands of plutonium, so the real states at the Fermi level may be quite different.", "r²SCAN can give a metal moments that are too large, or that the real one lacks, and can choose the wrong order."], "structure": {"cell": {"a": 7, "b": 4.061, "c": 7.075, "beta": 109.48}, "sites": [["La", "1a", 0, 0, 0], ["Th", "1f", 0, 0.5, 0.5], ["Th", "1g", 0.5, 0, 0.5], ["Pu", "1e", 0.5, 0.5, 0], ["S", "2m", 0.2556, 0, 0.7518], ["S", "2n", 0.2563, 0.5, 0.2518]], "relaxed_in": "r²SCAN", "starting_structure": "a calculated one from the Alexandria database"}, "values": {"band_gap_eV": 0.0}, "ground_state": {"method": "r²SCAN", "program": "dft", "energy_above_hull_meV_per_atom": 19, "band_gap_eV": 0.0, "band_gap_with_spin_orbit_eV": 0.0, "magnetic_order": "antiferromagnetic"}, "run_times": {"this_property": ["HSE06 single point with band energies (16 atoms, 48 k-points, bands at 11 k-points, spin-polarised): 71 min on 16 vCPUs (Intel Xeon).", "HSE06 single point with band energies (16 atoms, 48 k-points, bands at 11 k-points, spin-polarised): 14 min on 32 vCPUs (Intel Xeon).", "PBEsol+U single point, 3 runs (16 atoms, 6 k-points, spin-polarised): 12 to 22 s each on 4 vCPUs (Intel Xeon), summing to 48 s.", "PBEsol+U search for the lowest filling of the orbitals (16 atoms, 6 k-points, spin-polarised, light settings): 57 s on 4 vCPUs (Intel Xeon).", "Together these used 27 vCPU-hours."]}}